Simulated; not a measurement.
{"formula": "RbIrH2Cl8", "space_group": "P-1", "property": "Mössbauer parameters", "of": {"nucleus": "193Ir"}, "method": {"name": "r²SCAN+rVV10", "program": "dft", "known_error": "These runs use the DFT code's usual PAW data, as the ground state did."}, "notes": ["The hyperfine field rests on the calculated magnetic order, leaves out its orbital and dipolar parts, which can be as large, and isn't given as a value. It has hardly been tested at this nucleus, and may be several times off.", "Spin–orbit coupling is left out, which can move the gradients at and beside Ir. In our tests it moved some heavy elements' by next to nothing, and Bi's in Bi₂Se₃ by over half.", "The gradients are those of the magnetic state, whose order, uneven filling of the orbitals or slight distortion can give a site a gradient or an asymmetry that the structure's symmetry forbids.", "The gradient at Ir depends on how its open d shell is filled, which spin–orbit coupling, left out here, can change. In our tests on four salts of Fe with nearly degenerate d orbitals, the splittings were mostly 1.6 to 3 times too large.", "The remaining notes are on the crystal's structure and ground state.", "The ground state's two gaps alone don't show whether spin–orbit coupling has inverted the bands.", "Without a U, the gap in r²SCAN+rVV10 of a compound with moments on an open d shell can be several times too narrow.", "The magnetic orders were compared without spin–orbit coupling, which is strong on Ir, and can change which is lowest.", "r²SCAN+rVV10 can choose the wrong magnetic order, or give one to a crystal that really has none."], "caution": "The crystal's structure or ground state is in some doubt; see the notes after the results.", "values": {"sites": {"Ir": {"isomer_shift_mm_per_s": -0.34, "quadrupole_splitting_mm_per_s": 3.5, "Vzz_1e21_V_per_m2": 22.5, "asymmetry": 0.25, "Vzz_axis": "towards a neighbouring Cl", "contact_hyperfine_field_T": null}}}, "structure": {"cell": {"a": 5.92, "b": 6.186, "c": 7.757, "alpha": 83.9, "beta": 77.21, "gamma": 79.31}, "sites": [["Rb", "1a", 0, 0, 0], ["Ir", "1f", 0.5, 0, 0.5], ["H", "2i", 0.3778, 0.4121, 0.1977], ["Cl", "2i", 0.1333, 0.1991, 0.5445], ["Cl", "2i", 0.2062, 0.456, 0.1102], ["Cl", "2i", 0.3522, 0.6954, 0.6544], ["Cl", "2i", 0.4531, 0.8888, 0.2351]], "relaxed_in": "r²SCAN+rVV10", "starting_structure": "a calculated one from the Alexandria database"}, "ground_state": {"method": "r²SCAN+rVV10", "program": "dft", "energy_above_hull_meV_per_atom": 19, "magnetic_order": "antiferromagnetic"}, "notes_on_the_results": {"notes": ["The parameters are for atoms at rest. Velocities are for the γ ray of 73 keV. The splitting has the sign of eQVzz, for the ground level's tabulated quadrupole moment Q of +751 mb (Stone, IAEA, INDC(NDS)-0833, 2021).", "At Ir the calculation gives a contact hyperfine field of size 40.9 T.", "By Löwdin's projections in the DFT code, Ir's d orbitals hold 7.22 electrons, and dxy + dx²−y² − (dxz + dyz)/2 − dz² is +0.40, with z along the axis of Vzz. These counts move charge from anions to cations, so they compare only between sites with like neighbours, and to about 0.03 electron. A positive imbalance makes Vzz more positive, but uneven p orbitals, which aren't counted, often outweigh it.", "The isomer shift is against Ir metal, from the density at the nucleus by a straight line that is fitted to the measured shifts of 7 sites. So few sites make the known error itself unsure, and five of them are complex ions, which we calculated in salts of our own choice.", "The remaining notes are on the crystal's structure and ground state.", "By the formula's charges, its Ir has four 5d electrons, and in an octahedron spin–orbit coupling usually leaves such an ion with no moment (J = 0). So the real crystal may well have no moments on Ir, and no order of them. In our tests K₂OsBr₆ and Ba₂YIrO₆ kept their moments even with the coupling, though both are really non-magnetic (Warzanowski et al., doi:10.1103/PhysRevB.108.125120, 2023; and Hammerath et al., arXiv:1707.06027, 2017)."]}, "run_times": {"this_property": ["r²SCAN+rVV10 single point with electric field gradients (24 atoms, 168 k-points, spin-polarised): 71 s on 16 vCPUs (Intel Xeon).", "r²SCAN+rVV10 single point (24 atoms, 168 k-points, spin-polarised): 2.5 min on 16 vCPUs (Intel Xeon).", "Together these used 59 vCPU-minutes."]}}